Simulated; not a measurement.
{"material": "amorphous As₃₃Ga₁₂Se₃₁Te₂₄", "nominal_atomic_percent": {"As": 33.0, "Ga": 12.0, "Se": 31.0, "Te": 24.0}, "how_its_cells_were_made": "A learned potential (a NEP) cooled 6 melts of about 100 atoms (starting temperature 1200 K) at 0.7 K/ps, under 0.3 GPa, and another, PET-MAD, annealed them. VASP, in r²SCAN+rVV10 without spin, then relaxed each glass's atoms and volume at 0 K. The melts were cooled under a load, which was chosen to bring six trial glasses near their measured densities. So fast a quench leaves more disorder than a real glass has, and the composition may really crystallise or unmix.", "cell": "Number 6 of 6. One cell's values scatter about the glass's.", "atoms_in_the_cell": {"As": 34, "Ga": 12, "Se": 32, "Te": 25}, "structure": {"method": "A learned potential's quench, last relaxed in r²SCAN+rVV10 by our DFT code.", "cubic_cell_side_angstrom": 14.548, "positions_angstrom": {"As": [[8.72, 10.03, 10.89], [0.08, 9.81, 11.76], [10.56, 7.69, 12.57], [13.62, 13.32, 9.05], [11.39, 11.56, 3.93], [8.43, 12.66, 8.58], [5.83, 1.09, 11.2], [6.15, 11.38, 1.97], [0.69, 8.51, 9.67], [8.19, 2.55, 3.54], [12.61, 10.86, 10.7], [10.78, 10.15, 12.25], [7.02, 4.76, 7.98], [5.73, 10.38, 9.12], [11.4, 1.37, 10.82], [6.79, 10.92, 14.13], [10.47, 0.75, 5.93], [13.42, 3.01, 4.71], [9.48, 10.37, 8.55], [13.4, 8.69, 5.61], [5.35, 8.85, 14.46], [14.24, 5.54, 9.49], [4.74, 6.42, 2.43], [12.72, 14.14, 0.72], [1.44, 10.09, 7.91], [8.33, 2.58, 12.66], [3.92, 2.48, 10.36], [5.6, 8.1, 4.03], [13.68, 5.4, 13.35], [11.49, 4.48, 4.24], [14.53, 4.87, 5.99], [10.36, 3.16, 2.46], [4.23, 5.07, 10.65], [6.11, 12.41, 7.71]], "Ga": [[10.76, 4.67, 11.06], [0.5, 13.57, 12.36], [2.25, 13.11, 1.27], [11.05, 8.15, 2.74], [0.85, 1.56, 0.63], [3.06, 10.92, 13.21], [2.63, 4.12, 13.42], [5.3, 1.62, 7.45], [3.89, 14.47, 4.6], [8.58, 8.04, 1.07], [4.24, 10.92, 5.41], [4.17, 3.87, 4.68]], "Se": [[9.43, 0.53, 11.97], [4.95, 4.54, 12.84], [2.18, 0.03, 13.78], [12.62, 1.73, 6.86], [4.26, 13.96, 2.26], [10.42, 6.88, 10.28], [2.79, 12.75, 5.89], [4.82, 4.07, 7.11], [3.26, 0.9, 8.6], [11.3, 14.06, 9.24], [7.15, 7.36, 13.85], [1.89, 10.83, 0.7], [1.68, 11.66, 11.28], [3.78, 9.54, 3.49], [1.19, 8.28, 6.34], [3.13, 5.99, 4.14], [6.58, 11.43, 5.58], [2.17, 3.43, 1.1], [7.37, 9.36, 2.83], [10.28, 3.0, 9.44], [4.12, 8.92, 12.4], [6.04, 0.66, 5.44], [12.93, 7.65, 13.04], [13.23, 4.13, 11.26], [0.1, 0.4, 10.43], [9.53, 6.32, 2.47], [13.14, 1.78, 14.37], [1.89, 2.69, 11.54], [10.45, 9.55, 0.9], [7.01, 1.53, 9.19], [8.05, 12.33, 10.98], [13.18, 12.62, 13.48]], "Te": [[8.12, 12.97, 2.75], [7.51, 1.4, 0.35], [3.96, 9.2, 7.54], [8.91, 3.47, 5.91], [0.24, 14.31, 2.55], [13.46, 4.97, 2.48], [4.35, 13.55, 10.65], [5.98, 3.98, 2.72], [14.3, 14.38, 6.67], [10.09, 4.3, 13.54], [12.85, 9.1, 8.73], [5.02, 12.73, 13.39], [12.51, 5.72, 7.49], [10.39, 9.39, 4.99], [2.35, 2.07, 4.88], [10.75, 12.71, 6.23], [10.88, 0.72, 3.36], [13.96, 10.92, 4.34], [8.06, 6.15, 5.98], [13.71, 7.76, 3.0], [9.08, 13.65, 0.25], [7.5, 8.83, 7.91], [1.03, 3.72, 8.13], [6.38, 6.37, 9.98], [1.48, 6.44, 13.0]]}}, "density": {"method": "The volume that VASP's r²SCAN+rVV10 gave after the learned potential's quench.", "known_error": "It was about 4% under the measured density in 32 chalcogenide glasses and films.", "g_per_cm3": 4.91}, "thermal_conductivity": {"method": "Calculated by the harmonic theory of Allen and Feldman, in r²SCAN+rVV10 without spin, by our plane-wave PAW DFT code. That relaxed the cell's atoms again at its volume, to 0.003 eV/Å, and found its force constants by perturbation theory, at 420 eV and Γ. They were interpolated to 4×4×4 wavevectors, with the long-ranged forces of the Born charges. A mode's diffusivity sums its couplings to the others by the heat flux, and we gave that sum's delta function a Gaussian's standard deviation of 0.37 meV, which is four spacings of the lower half of the modes. The modes have Bose–Einstein statistics, and the structure is frozen at every temperature. Anharmonicity, the long free paths of sound waves, any electrons' heat and a film's interfaces are left out.", "known_error": "It usually reads low, and it failed its check on changes. For about 35 chalcogenide glasses and films at room temperature, it gave a median of about 0.75 of the measured value, and 0.6 to 1.15 for eight in ten. Most bulk selenides read about 0.7, as did Ge₂Sb₂Te₅, the best-measured film, while one laboratory's films and two Te-rich glasses mostly read high. It followed the changes among bulk Ge–Ga–Se glasses, but among like tellurides it did worse than assuming none. Other temperatures are unchecked, and many such glasses soften or crystallise below 600 K.", "at_300_k_w_per_m_k": 0.141, "along_x_y_and_z_at_300_k_w_per_m_k": [0.136, 0.16, 0.125], "by_temperature_w_per_m_k": {"100 K": 0.129, "150 K": 0.136, "200 K": 0.138, "250 K": 0.14, "300 K": 0.141, "400 K": 0.141, "500 K": 0.142, "600 K": 0.142}}, "dielectric_response": {"method": "Perturbation theory in r²SCAN+rVV10 by our DFT code, on one shifted k-point, with the ions' part from the harmonic modes at Γ. One soft mode can dominate that part in a cell.", "known_error": "These weren't checked against measurements, and defect levels in a quenched cell's gap can inflate them. In 99 chalcogenide cells the electronic constant was a median 6% above that of a method in VASP, and the static one 9%. In this cell, the program warned that the k-points may be too few for this response.", "electronic_dielectric_constant": 10.9, "static_dielectric_constant": 16.8, "mean_born_charges_e": {"As": 1.14, "Ga": 2.53, "Se": -1.68, "Te": -0.61}}, "run_times": ["r²SCAN+rVV10 relaxation, perturbation theory with a field and Allen–Feldman sums in our DFT code (103 atoms): 4,097 s on 16 vCPUs (AMD EPYC)."]}